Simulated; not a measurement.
{"material": "Cu(001) on Sc-ended ScB₂(11−21) (aluminium diboride structure)", "family": "metal films on borides", "design": {"metal": "Cu(001)", "substrate": "ScB2(11-21):Sc"}, "interface": "Cu(001) on Sc-ended ScB₂(11−21) (aluminium diboride structure)", "metal_structure": "fcc", "model": "A clean film on a clean face, at 0 K. It is strained to a common cell with at least six of its atoms to a layer, and never to a smaller one or a multiple of that, even where the two lattices match, so it usually meets the face at many different sites. The work of adhesion is the work to part them, or twice the metal's surface energy if that is less. The contact angle follows from it by the Young–Dupré equation.", "method": "r²SCAN+rVV10 with PAW at 450 eV, in the DFT code. The learned potential PET-MAD searched for the face's reconstruction and the film's placing, and DFT relaxed the lowest that it found, with the ceramic's lower half held and the film's outer layers rigid. There is no dipole correction. Each material's crystal and surface energy, and an insulator's band edges, were calculated once beforehand, and aren't among this design's timed runs.", "check_against_measurements": {"summary": "The work of adhesion was compared with published wetting, mostly read at second hand (Samsonov 1973, Passerone 2006 and 2007, and others). Nearly all is of liquid drops, whose works were divided by 0.78, the median ratio of the liquids' measured tensions to the calculated surface energies. On 18 pairs, changes were 1.21 J/m² off, against 1.36 for predicting none. All 18 were calculated to wet fully, though 13 were measured at over 90°, perhaps on oxidised faces. Each value is then twice the metal's surface energy, whatever the substrate. With one disputed pair, Cu on TiB₂, the method is no better than predicting no change. The height is unchecked. Those pairs are all on TiB₂, ZrB₂ and HfB₂, so the other borides are unchecked, as are films of Sb, Bi and compounds.", "properties": {"work of adhesion": {"bar": "missed, with an error in a change of 1.21 J/m² where at most 0.45 was allowed, and 55% of signs right where 80% were needed", "least_change_taken_as_resolved": "1.3 J/m²"}}}, "warnings": ["This face's ending names its highest atoms, or an ionic crystal's highest cation, which needn't make up its whole outer plane."], "caution": "Some of these results are doubtful; see the notes after them.", "work_of_adhesion_J_per_m2": 3.14, "work_to_part_J_per_m2": 3.14, "work_to_part_before_sides_relax_J_per_m2": 4.03, "work_to_part_by_PET_MAD_J_per_m2": 2.63, "given_back_as_sides_relax_J_per_m2": {"film": 0.83, "ceramic": 0.06}, "contact_angle_degrees": 56, "metal_surface_energy_J_per_m2": 2.02, "ceramic_surface_energy_mean_of_both_faces_J_per_m2": 3.21, "first_layer_above_highest_ceramic_atom_angstrom": 1.29, "first_layer_to_nearest_ceramic_atom": {"Cu–B": {"least_angstrom": 2.1, "mean_angstrom": 2.49, "film_atoms": 10, "film_atoms_near_the_least": 8, "near_means_within_angstrom": 0.35}, "Cu–Sc": {"least_angstrom": 2.5, "mean_angstrom": 2.64, "film_atoms": 10, "film_atoms_near_the_least": 10, "near_means_within_angstrom": 0.35}}, "in_the_top_angstrom_of_a_cell_of_the_bare_face": "1 Sc and 2 B", "area_angstrom2": 62.8, "film_principal_strains": [0.0586, -0.0637], "angle_as_laid_between_film_shortest_in_plane_bond_and_face_shortest_repeat_degrees": 0.0, "k_mesh": [5, 2, 1], "crystals": ["ScB₂ is indexed in P6/mmm, with a = 3.139 Å, c = 3.518 Å, as DFT relaxed it. It started from the Crystallography Open Database's entry 1510831, which PET-MAD relaxed first."], "structure_relaxed_by_PET_MAD": {"cell_angstrom": [[4.715, 0.0, 0.0], [0.023, 13.328, 0.0], [0.0, 0.0, 25.614]], "elements": ["B", "B", "B", "B", "B", "B", "Sc", "Sc", "Sc", "B", "B", "B", "B", "B", "B", "Sc", "Sc", "Sc", "B", "B", "B", "B", "B", "B", "Sc", "Sc", "Sc", "B", "B", "B", "B", "B", "B", "Sc", "Sc", "Sc", "B", "B", "B", "B", "B", "B", "Sc", "Sc", "Sc", "B", "B", "B", "B", "B", "B", "Sc", "Sc", "Sc", "Cu", "Cu", "Cu", "Cu", "Cu", "Cu", "Cu", "Cu", "Cu", "Cu", "Cu", "Cu", "Cu", "Cu", "Cu", "Cu", "Cu", "Cu", "Cu", "Cu", "Cu", "Cu", "Cu", "Cu", "Cu", "Cu", "Cu", "Cu", "Cu", "Cu", "Cu", "Cu", "Cu", "Cu", "Cu", "Cu", "Cu", "Cu", "Cu", "Cu"], "positions_angstrom": [[3.6, 0.154, 5.5], [0.465, 4.597, 5.5], [2.044, 9.039, 5.5], [1.35, 3.343, 5.5], [2.93, 7.785, 5.5], [4.509, 12.228, 5.5], [1.134, 0.801, 5.827], [2.713, 5.244, 5.827], [4.293, 9.686, 5.827], [2.354, 2.756, 6.68], [3.934, 7.199, 6.68], [0.798, 11.642, 6.68], [3.385, 1.297, 6.68], [0.249, 5.739, 6.68], [1.829, 10.182, 6.68], [4.678, 3.302, 7.423], [1.542, 7.745, 7.423], [3.122, 12.187, 7.423], [4.462, 0.918, 8.109], [1.327, 5.36, 8.109], [2.906, 9.803, 8.109], [2.359, 3.898, 8.108], [3.938, 8.341, 8.108], [0.803, 12.783, 8.108], [2.09, 1.475, 8.812], [3.67, 5.918, 8.812], [0.534, 10.36, 8.812], [3.404, 3.507, 9.56], [0.255, 7.938, 9.552], [1.846, 12.393, 9.536], [4.449, 2.036, 9.551], [1.298, 6.467, 9.556], [2.879, 10.914, 9.534], [1.054, 4.076, 10.263], [2.608, 8.501, 10.235], [4.211, 12.953, 10.236], [0.787, 1.664, 10.977], [2.343, 6.082, 11.008], [3.897, 10.529, 10.958], [1.828, 0.175, 10.963], [3.397, 4.613, 11.018], [0.219, 9.031, 10.98], [3.148, 2.198, 11.738], [4.69, 6.643, 11.786], [1.513, 11.073, 11.675], [4.485, 4.222, 12.399], [1.302, 8.636, 12.334], [2.925, 13.07, 12.319], [0.793, 2.818, 12.354], [2.302, 7.247, 12.296], [3.85, 11.67, 12.312], [0.671, 0.442, 13.094], [2.142, 4.798, 13.229], [3.587, 9.297, 13.066], [5.936, 22.857, 14.307], [6.551, 20.546, 14.361], [6.729, 15.812, 14.448], [5.762, 13.239, 15.735], [4.627, 24.88, 14.28], [8.903, 21.016, 14.923], [9.233, 18.715, 14.414], [9.084, 16.271, 14.161], [7.958, 13.806, 14.363], [7.029, 24.977, 14.177], [7.965, 23.003, 16.02], [7.737, 19.499, 16.382], [8.178, 17.053, 16.349], [7.72, 14.551, 16.561], [8.024, 12.079, 16.413], [5.61, 22.119, 16.543], [5.41, 19.764, 16.577], [5.899, 17.562, 16.109], [5.264, 15.342, 16.269], [5.654, 11.068, 16.346], [6.709, 21.074, 18.334], [6.704, 18.409, 18.334], [6.699, 15.743, 18.334], [6.695, 13.078, 18.334], [6.713, 23.74, 18.334], [9.066, 21.074, 18.334], [9.061, 18.409, 18.334], [9.057, 15.743, 18.334], [9.052, 13.078, 18.334], [9.071, 23.74, 18.334], [7.89, 22.407, 20.114], [7.885, 19.742, 20.114], [7.88, 17.076, 20.114], [7.876, 14.411, 20.114], [7.871, 11.745, 20.114], [5.532, 22.407, 20.114], [5.528, 19.742, 20.114], [5.523, 17.076, 20.114], [5.518, 14.411, 20.114], [5.514, 11.745, 20.114]]}, "structure_relaxed_by_DFT": {"cell_angstrom": [[4.715, 0.0, 0.0], [0.023, 13.328, 0.0], [0.0, 0.0, 25.614]], "elements": ["B", "B", "B", "B", "B", "B", "Sc", "Sc", "Sc", "B", "B", "B", "B", "B", "B", "Sc", "Sc", "Sc", "B", "B", "B", "B", "B", "B", "Sc", "Sc", "Sc", "B", "B", "B", "B", "B", "B", "Sc", "Sc", "Sc", "B", "B", "B", "B", "B", "B", "Sc", "Sc", "Sc", "B", "B", "B", "B", "B", "B", "Sc", "Sc", "Sc", "Cu", "Cu", "Cu", "Cu", "Cu", "Cu", "Cu", "Cu", "Cu", "Cu", "Cu", "Cu", "Cu", "Cu", "Cu", "Cu", "Cu", "Cu", "Cu", "Cu", "Cu", "Cu", "Cu", "Cu", "Cu", "Cu", "Cu", "Cu", "Cu", "Cu", "Cu", "Cu", "Cu", "Cu", "Cu", "Cu", "Cu", "Cu", "Cu", "Cu"], "positions_angstrom": [[3.6, 0.154, 5.5], [0.465, 4.597, 5.5], [2.044, 9.039, 5.5], [1.35, 3.343, 5.5], [2.93, 7.785, 5.5], [4.509, 12.228, 5.5], [1.134, 0.801, 5.827], [2.713, 5.244, 5.827], [4.293, 9.686, 5.827], [2.354, 2.756, 6.68], [3.934, 7.199, 6.68], [0.798, 11.642, 6.68], [3.385, 1.297, 6.68], [0.249, 5.739, 6.68], [1.829, 10.182, 6.68], [4.678, 3.302, 7.423], [1.542, 7.745, 7.423], [3.122, 12.187, 7.423], [4.462, 0.918, 8.109], [1.327, 5.36, 8.109], [2.906, 9.803, 8.109], [2.359, 3.898, 8.108], [3.938, 8.341, 8.108], [0.803, 12.783, 8.108], [2.09, 1.475, 8.812], [3.67, 5.918, 8.812], [0.534, 10.36, 8.812], [3.398, 3.51, 9.542], [0.249, 7.939, 9.535], [1.837, 12.393, 9.526], [4.443, 2.031, 9.535], [1.3, 6.462, 9.537], [2.875, 10.91, 9.518], [1.05, 4.075, 10.262], [2.611, 8.502, 10.234], [4.208, 12.957, 10.241], [0.788, 1.673, 10.976], [2.352, 6.083, 10.994], [3.904, 10.527, 10.954], [1.823, 0.19, 10.966], [3.402, 4.621, 11.007], [0.229, 9.046, 10.972], [3.154, 2.214, 11.725], [4.698, 6.66, 11.782], [1.525, 11.086, 11.665], [4.488, 4.253, 12.366], [1.318, 8.667, 12.295], [2.917, 13.083, 12.306], [0.804, 2.823, 12.33], [2.308, 7.256, 12.266], [3.856, 11.668, 12.288], [0.676, 0.477, 13.082], [2.152, 4.827, 13.184], [3.61, 9.304, 13.045], [5.972, 22.874, 14.26], [6.534, 20.557, 14.32], [6.729, 15.843, 14.386], [5.787, 13.212, 15.71], [4.665, 24.887, 14.235], [8.887, 21.01, 14.898], [9.249, 18.718, 14.359], [9.089, 16.295, 14.123], [7.959, 13.838, 14.327], [7.07, 25.002, 14.102], [7.931, 22.976, 16.0], [7.761, 19.476, 16.333], [8.147, 17.028, 16.29], [7.736, 14.534, 16.52], [8.033, 12.058, 16.35], [5.608, 22.122, 16.482], [5.445, 19.771, 16.502], [5.857, 17.548, 16.098], [5.272, 15.316, 16.191], [5.659, 11.058, 16.288], [6.715, 21.072, 18.254], [6.711, 18.406, 18.254], [6.706, 15.74, 18.254], [6.701, 13.075, 18.254], [6.72, 23.737, 18.254], [9.073, 21.072, 18.254], [9.068, 18.406, 18.254], [9.064, 15.74, 18.254], [9.059, 13.075, 18.254], [9.077, 23.737, 18.254], [7.896, 22.404, 20.035], [7.892, 19.739, 20.035], [7.887, 17.073, 20.035], [7.882, 14.408, 20.035], [7.878, 11.742, 20.035], [5.539, 22.404, 20.035], [5.534, 19.739, 20.035], [5.53, 17.073, 20.035], [5.525, 14.408, 20.035], [5.52, 11.742, 20.035]]}, "notes_on_the_results": {"warnings": ["The first layer's atoms have moved sideways against one another by 1.1 Å in rms, so that layer has turned or rearranged under the rest of the film, and the results are for that structure. In PET-MAD this placing takes 2.63 J/m² to part, against a median of 2.63 for all 16."]}, "run_times": ["search of a film's placings with PET-MAD (94 atoms): 126 s on 16 vCPUs (AMD EPYC).", "r²SCAN+rVV10 relaxation of a slab, 6 runs (40 to 94 atoms): 36 to 781 s each on 16 vCPUs (AMD EPYC, Intel Xeon)."]}